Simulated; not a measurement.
{"formula": "Ti4VCo5", "space_group": "P4/mmm", "property": "magnetic ground state among collinear orders", "method": {"name": "r²SCAN", "program": "dft", "known_error": "On metals of V to Ni other than oxides and halides in our tests, it told rightly whether a magnet has a net moment or is an antiferromagnet in 82 of 96, made strong magnets' net moments 14% too large on average, and gave moments to 13 of 22 that have no magnetic order. Its competing phases and elements may have used any of our builds. Put on one zero, their energies agreed within 0.13 meV per atom in nine of ten, but about one magnetic run in fifty ended in another state."}, "notes": ["The moments are spins alone, and a site's is that within a sphere whose radius is about 0.4 of its atom's shortest bond.", "A label such as Ti1 counts that element's sites, in the structure's order.", "The polarisation is averaged over about 0.1 eV.", "Moments that are too large can reverse the polarisation's sign, as they do in iron.", "r²SCAN puts the magnetic metals Cr, Fe and Co too low in energy beside many of their compounds, so one that has been made can seem unstable, most of all where that element is among its competing phases.", "In our tests r²SCAN made most magnetic metals' net moments too large, a few by over half. A weak moment can be several times too large, and even a large one may not be real."], "caution": "Some of these results are doubtful; see the notes after them.", "values": {"magnetic_order": "ferromagnetic", "kind_of_order_is_decided_in_this_method": true, "net_moment_μB_per_formula_unit": 5.66, "magnetisation_T": 0.5, "site_moments_μB": {"Ti1": -0.26, "Ti2": -0.29, "V": 0.74, "Co1": 1.41, "Co2": 1.47, "Co3": 1.37}, "spin_polarisation_at_fermi_level_percent": 67, "list_of_orders": [{"order": "parallel spins", "energy_meV_per_magnetic_atom": 0}, {"order": "spins opposed in none of the Co2–V pairs at 2.54 Å, none of the Co2–Co2 pairs at 2.85 Å, all of the Co2–Co3 pairs at 2.96 Å and none of the Co1–Co3 pairs at 2.99 Å", "energy_meV_per_magnetic_atom": 25}, {"order": "spins opposed in none of the Co2–V pairs at 2.54 Å, none of the Co2–Co2 pairs at 2.85 Å, none of the Co2–Co3 pairs at 2.96 Å and all of the Co1–Co3 pairs at 2.99 Å", "energy_meV_per_magnetic_atom": 35}]}, "structure": {"cell": {"a": 2.974, "c": 14.784}, "sites": [["Ti", "2g", 0, 0, 0.1951], ["Ti", "2g", 0, 0, 0.3984], ["V", "1a", 0, 0, 0], ["Co", "1d", 0.5, 0.5, 0.5], ["Co", "2h", 0.5, 0.5, 0.0967], ["Co", "2h", 0.5, 0.5, 0.2974]], "relaxed_in": "r²SCAN", "starting_structure": "a calculated one from the Alexandria database"}, "ground_state": {"method": "r²SCAN", "program": "dft", "energy_above_hull_meV_per_atom": 3}, "notes_on_the_results": {"notes": ["By their coarse meshes of k-points, the list's energies can be several meV off.", "The opposed moments on Ti are too small to count in the order's name, and over 0.5 μB they would make it ferrimagnetic.", "This is the lowest state found from 27 collinear starts. The list's distances and energies, per V or Co atom, are from rougher runs with fewer k-points, on the structure relaxed from parallel spins. With the two compared states relaxed and with the full k-points, the best other state lies 24 meV per V or Co atom higher. The list leaves out further states, from +59 up."]}}